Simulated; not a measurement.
{"formula": "MnFeAlSi", "space_group": "I-4m2", "property": "magnetocrystalline anisotropy and orbital moments", "method": {"name": "r²SCAN with spin–orbit coupling, in the projected form, by second variation, summed by tetrahedra", "program": "dft", "known_error": "On 20 ferromagnetic metals in our tests, given their measured structures and orders, it had the measured easy direction for 16 and the anisotropy constant within a factor of two for 10, but another order can reverse its sign. r²SCAN has no unique form for spins that can tilt. On 60 random magnets with small cells, in the DFT code but with smearing, older PAW data and coarser k-meshes, the spin–orbit part in its multicollinear form, which we trust less, differed from the projected form's by a median of 21%, and had the other sign for 6. In the projected form, second variation came within 10% of self-consistent runs for 56 of the 58 of those that had both."}, "notes": ["These values belong to the calculated collinear order, which may well not be the real one, and another order would have others.", "In the calculated order, spins are parallel out to 2.60 Å, and opposed in all of the Fe–Mn pairs at 3.65 Å and in none of the Fe–Fe pairs at 3.68 Å. The real crystal's pattern can be another.", "The remaining notes are on the crystal's structure and ground state.", "r²SCAN puts the magnetic metals Cr, Fe and Co too low in energy beside many of their compounds, so one that has been made can seem unstable, most of all where that element is among its competing phases.", "r²SCAN can give a metal moments that are too large, or that the real one lacks, and can choose the wrong order."], "values": {"anisotropy_constant_MJ_per_m3": -0.67, "anisotropy_energy_meV_per_magnetic_atom": -0.1, "easy_plane_at_right_angles_to": "c", "direction_is_clear_of_the_k_point_error": true, "orbital_moments_μB": {"spins along c": {"Mn": 0.018, "Fe": 0.046}, "spins along a": {"Mn": 0.021, "Fe": 0.049}}}, "structure": {"cell": {"a": 3.677, "c": 7.307}, "sites": [["Mn", "2a", 0, 0, 0], ["Fe", "2b", 0, 0, 0.5], ["Al", "2c", 0, 0.5, 0.25], ["Si", "2d", 0, 0.5, 0.75]], "relaxed_in": "r²SCAN", "starting_structure": "a calculated one from the Alexandria database"}, "ground_state": {"method": "r²SCAN", "program": "dft", "energy_above_hull_meV_per_atom": 52, "magnetic_order": "antiferromagnetic"}, "notes_on_the_results": {"notes": ["Spin–orbit coupling is added to the collinear state by second variation. In r²SCAN the spin moments within atomic spheres are Mn ±2.87, Fe ±2.32 μB. The magnetic atoms are taken to be those of Mn and Fe.", "The spins lie in the plane at right angles to c. Along c they cost 0.103 meV per magnetic atom more, so K = −0.67 MJ/m³, to within about 0.01 from the k-points and how they are summed.", "In meV per magnetic atom, the energy along a less that along c is made of +0.029 from spin–orbit coupling in second variation with smearing, −0.001 from removing the smearing and −0.131 from the dipolar fields between the atoms (without a sample's shape). Half the change in each element's spin–orbit energy is Mn +0.005, Fe +0.028, Al −0.002, Si −0.002. That splits what two elements cause together equally between them, and would add up to the first part if second order were exact.", "Orbital moments are means over a site's atoms, projected on orthogonalised (Löwdin) atomic orbitals, in second variation, and positive where parallel to the atom's spin.", "The dipolar part is summed over the spin density of the run without spin–orbit coupling. It leaves out each atom's field on itself, taking an atom to be all the points that lie nearest to it.", "In its projected form, r²SCAN sees the spin density only along the direction that is being tested, so a tilt of the spins away from that direction has no exchange field.", "The finest k-mesh has 3,456 points. The directions' energies are summed on it by tetrahedra, which have no smearing but converge more slowly with the k-mesh. The density, the spin and orbital moments and the elements' shares have a Gaussian smearing of 0.1 eV. The PAW data and the cutoff, of 561 eV, are the defaults of the DFT code.", "The anisotropy is for 0 K, and includes the dipolar energy. We haven't tested the orbital moments against measurements. The anisotropy belongs to the distorted crystal, and can be quite different in space group F-43m, with which the relaxation began.", "The remaining notes are on the crystal's structure and ground state.", "The crystal's relaxation began in space group F-43m with 4 atoms in the primitive cell, and didn't keep that symmetry."]}, "run_times": {"this_property": ["r²SCAN single point (8 atoms, 432 k-points, spin-polarised): 12 s on 4 vCPUs (Intel Xeon).", "NumPy and SciPy, dipolar sum over the spin density: 3 s on 4 vCPUs (Intel Xeon).", "r²SCAN single point with force-theorem magnetic anisotropy, continued from the converged state (8 atoms, 432 k-points, 3,456-point k-mesh for the non-self-consistent bands, spin-polarised): 3.1 min on 4 vCPUs (Intel Xeon).", "Together these used 13 vCPU-minutes."]}}